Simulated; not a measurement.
{"material": "monolayer MoTe₂ on Bi(0001)", "family": "contacts to monolayer semiconductors", "design": {"channel": "MoTe2", "contact": "Bi", "face": null}, "system": "monolayer MoTe₂ on Bi(0001)", "channel": "MoTe₂", "contact": "Bi", "contact_structure": "arsenic type", "contact_face": "(0001)", "method": "One unstrained sheet on a slab of the contact, relaxed in r²SCAN+rVV10 by our DFT code, with 0.1 eV of Gaussian smearing, from a structure that the learned potential PET-MAD had chosen and relaxed. The free sheet's HSE06 band edges, with spin–orbit shifts from r²SCAN in VASP, are placed by the electrostatic potential at the sheet's innermost atoms. The values are the cells' weighted mean.", "check_against_measurements": {"summary": "Against published spectra of 18 monolayers on clean conductors (such as those of Bruix et al.), hole barriers were 0.20 eV off (root mean square, and 0.64 at worst), and the change from one channel to another 0.13 eV off, while three monolayer transistors' electron barriers (Xing et al. and Liu et al.) were 0.16 to 0.63 eV under the calculated ones. The change from one contact to another is much less sure: in those spectra it was 0.23 eV off, no better than predicting no change (0.20), and in devices, mostly of thicker flakes that were calculated as one sheet, it was 0.34 eV off against 0.42, a gain that rests on one laboratory's series, with only 5 of 14 large calculated changes measured at half their size or more. One more measured contact gave no result, as its relaxation didn't settle. A later comparison, with one spectrum each of MoSSe, WSSe, PtTe₂, phosphorene, arsenene and PbI₂ (such as that of Sakano et al.), was worse: their hole barriers were 0.38 eV off (0.73 for phosphorene), and a change of channel 0.41 eV, against 0.73 for predicting none. Beyond those, only the dichalcogenides of Mo and W, PtSe₂, InSe and GaSe were compared. The other properties, the metallic compounds and most of the other contacts weren't.", "properties": {"electron barrier": {"bar": "missed, with an error of 0.23 eV in a change of contact in spectra, against 0.20 for predicting no change, though it met the bar in devices and, over all the spectra, for a change of channel", "least_change_taken_as_resolved": "0.45 eV"}, "hole barrier": {"bar": "missed, with an error of 0.23 eV in a change of contact in spectra, against 0.20 for predicting no change, though it met the bar in devices and, over all the spectra, for a change of channel", "least_change_taken_as_resolved": "0.45 eV"}}, "failed": {"a barrier's change between two contacts, against spectra": "an error in a change of 0.23 eV, against a bar of 0.40 and 0.20 for predicting no change, though it beat that against devices"}}, "limits": "This is an ideal, clean and static contact to an undoped sheet, unlike a metal that is evaporated straight onto one. The free sheet's edges are moved rigidly, which leaves out the contact's screening of the gap and the mixing of their states. Barriers read from transistors can be far lower. Only pure Fe, Co and Ni have spin, and no charge density wave is looked for. The sheet can shift one thin slab's work function by up to about 0.3 eV.", "definitions": "The electron barrier is the sheet's conduction edge less the Fermi level, and the hole barrier the Fermi level less its valence edge. The spacing is between the two facing planes of atoms. The work of separation parts the two without letting either relax.", "free_sheet": {"structure": "2H", "lattice_A": [3.539, 3.539], "ionisation_energy_eV": 5.079, "electron_affinity_eV": 3.703}, "values": {"electron_barrier_eV": 0.321, "hole_barrier_eV": 1.055, "work_function_of_slab_underside_eV": 4.219, "vacuum_level_change_on_adding_sheet_eV": -0.195, "rigid_work_of_separation_J_per_m2": 0.302, "spacing_between_outer_planes_A": 3.433}, "cells": [{"contact_thickness": "6 planes", "contact_strains": [0.0252, 0.0252], "area_A2": 130.14, "weight": 0.5, "values": {"electron_barrier_eV": 0.315, "hole_barrier_eV": 1.061, "work_function_of_slab_underside_eV": 4.212, "vacuum_level_change_on_adding_sheet_eV": -0.193, "rigid_work_of_separation_J_per_m2": 0.303, "spacing_between_outer_planes_A": 3.409}, "largest_force_eV_per_A": 0.001, "structure_from_learned_potential": {"cell_A": [[-0.0, 12.259, 0.0], [-10.616, -6.129, 0.0], [0.0, 0.0, 30.676]], "symbols": ["Mo", "Te", "Te", "Mo", "Te", "Te", "Mo", "Te", "Te", "Mo", "Te", "Te", "Mo", "Te", "Te", "Mo", "Te", "Te", "Mo", "Te", "Te", "Mo", "Te", "Te", "Mo", "Te", "Te", "Mo", "Te", "Te", "Mo", "Te", "Te", "Mo", "Te", "Te", "Bi", "Bi", "Bi", "Bi", "Bi", "Bi", "Bi", "Bi", "Bi", "Bi", "Bi", "Bi", "Bi", "Bi", "Bi", "Bi", "Bi", "Bi", "Bi", "Bi", "Bi", "Bi", "Bi", "Bi", "Bi", "Bi", "Bi", "Bi", "Bi", "Bi", "Bi", "Bi", "Bi", "Bi", "Bi", "Bi", "Bi", "Bi", "Bi", "Bi", "Bi", "Bi"], "positions_A": [[-9.039, -2.651, 21.841], [-9.032, -0.609, 23.632], [-9.04, -0.611, 20.026], [-5.503, -2.649, 21.878], [-5.499, -0.595, 23.642], [-5.499, -0.624, 20.046], [-7.269, 0.413, 21.833], [-7.271, 2.448, 23.636], [-7.253, 2.46, 20.036], [-9.035, 3.477, 21.838], [-9.048, 5.512, 23.643], [-9.016, 5.521, 20.046], [-3.729, 0.415, 21.838], [-3.719, 2.45, 23.64], [-3.724, 2.465, 20.042], [-5.493, 3.474, 21.861], [-5.499, 5.509, 23.676], [-5.482, 5.529, 20.104], [-7.267, 6.538, 21.879], [-7.278, 8.588, 23.66], [-7.256, 8.569, 20.078], [-0.189, 0.413, 21.832], [-0.186, 2.451, 23.631], [-0.186, 2.458, 20.026], [-1.954, 3.481, 21.844], [-1.939, 5.513, 23.657], [-1.972, 5.54, 20.071], [-3.725, 6.547, 21.897], [-3.722, 8.598, 23.674], [-3.74, 8.579, 20.1], [-0.186, 6.548, 21.843], [-0.183, 8.585, 23.639], [-0.196, 8.594, 20.039], [-1.958, 9.613, 21.857], [-1.956, 11.658, 23.634], [-1.962, 11.644, 20.03], [-0.017, 0.002, 16.642], [-1.501, 4.354, 16.63], [-4.564, 0.875, 16.637], [-7.6, -2.587, 16.624], [-3.0, 8.761, 16.606], [-6.102, 5.24, 16.602], [-9.095, 1.745, 16.629], [-6.581, 2.605, 15.071], [-8.117, 7.032, 15.098], [-0.476, 9.641, 15.077], [-3.538, 6.11, 15.103], [-9.622, -0.862, 15.067], [-2.039, 1.738, 15.09], [-5.055, -1.751, 15.091], [-8.594, 4.378, 12.626], [-10.111, -3.502, 12.626], [-2.528, -0.876, 12.626], [-5.561, 7.881, 12.626], [-1.011, 7.005, 12.626], [-4.044, 3.502, 12.626], [-7.078, 0.0, 12.626], [-4.55, 0.876, 11.084], [-6.066, 5.254, 11.084], [-9.1, 1.751, 11.084], [-1.517, 4.378, 11.084], [-7.583, -2.627, 11.084], [0.0, 0.0, 11.084], [-3.033, 8.756, 11.084], [-6.572, 2.627, 8.554], [-8.089, 7.005, 8.554], [-0.505, 9.632, 8.554], [-3.539, 6.129, 8.554], [-9.605, -0.876, 8.554], [-2.022, 1.751, 8.554], [-5.055, -1.751, 8.554], [-2.528, -0.876, 7.0], [-4.044, 3.502, 7.0], [-7.078, 0.0, 7.0], [-10.111, -3.502, 7.0], [-5.561, 7.881, 7.0], [-8.594, 4.378, 7.0], [-1.011, 7.005, 7.0]]}, "structure_after_dft": {"cell_A": [[-0.0, 12.259, 0.0], [-10.616, -6.129, 0.0], [0.0, 0.0, 30.676]], "symbols": ["Mo", "Te", "Te", "Mo", "Te", "Te", "Mo", "Te", "Te", "Mo", "Te", "Te", "Mo", "Te", "Te", "Mo", "Te", "Te", "Mo", "Te", "Te", "Mo", "Te", "Te", "Mo", "Te", "Te", "Mo", "Te", "Te", "Mo", "Te", "Te", "Mo", "Te", "Te", "Bi", "Bi", "Bi", "Bi", "Bi", "Bi", "Bi", "Bi", "Bi", "Bi", "Bi", "Bi", "Bi", "Bi", "Bi", "Bi", "Bi", "Bi", "Bi", "Bi", "Bi", "Bi", "Bi", "Bi", "Bi", "Bi", "Bi", "Bi", "Bi", "Bi", "Bi", "Bi", "Bi", "Bi", "Bi", "Bi", "Bi", "Bi", "Bi", "Bi", "Bi", "Bi"], "positions_A": [[-9.035, -2.656, 21.779], [-9.028, -0.609, 23.568], [-9.041, -0.613, 19.969], [-5.51, -2.649, 21.83], [-5.501, -0.582, 23.582], [-5.503, -0.634, 19.988], [-7.268, 0.414, 21.767], [-7.274, 2.447, 23.574], [-7.248, 2.466, 19.977], [-9.035, 3.472, 21.773], [-9.059, 5.505, 23.583], [-9.008, 5.52, 19.99], [-3.731, 0.418, 21.769], [-3.712, 2.451, 23.578], [-3.722, 2.475, 19.984], [-5.489, 3.474, 21.804], [-5.499, 5.502, 23.632], [-5.47, 5.538, 20.065], [-7.265, 6.529, 21.832], [-7.287, 8.587, 23.61], [-7.251, 8.555, 20.031], [-0.188, 0.408, 21.762], [-0.185, 2.446, 23.565], [-0.185, 2.458, 19.966], [-1.948, 3.484, 21.782], [-1.925, 5.511, 23.606], [-1.979, 5.552, 20.023], [-3.721, 6.548, 21.863], [-3.724, 8.61, 23.629], [-3.754, 8.572, 20.06], [-0.182, 6.549, 21.784], [-0.184, 8.589, 23.578], [-0.206, 8.593, 19.983], [-1.965, 9.613, 21.798], [-1.96, 11.666, 23.568], [-1.968, 11.641, 19.97], [-0.016, 0.017, 16.614], [-1.503, 4.33, 16.598], [-4.544, 0.87, 16.606], [-7.604, -2.572, 16.587], [-2.972, 8.775, 16.568], [-6.12, 5.226, 16.562], [-9.093, 1.743, 16.608], [-6.576, 2.584, 15.012], [-8.12, 7.041, 15.039], [-0.449, 9.656, 15.016], [-3.535, 6.111, 15.067], [-9.63, -0.855, 15.009], [-2.032, 1.729, 15.014], [-5.047, -1.749, 15.034], [-8.594, 4.378, 12.66], [-10.111, -3.502, 12.66], [-2.528, -0.876, 12.66], [-5.561, 7.881, 12.66], [-1.011, 7.005, 12.66], [-4.044, 3.502, 12.66], [-7.078, 0.0, 12.66], [-4.55, 0.876, 11.106], [-6.066, 5.254, 11.106], [-9.1, 1.751, 11.106], [-1.517, 4.378, 11.106], [-7.583, -2.627, 11.106], [0.0, 0.0, 11.106], [-3.033, 8.756, 11.106], [-6.572, 2.627, 8.728], [-8.089, 7.005, 8.728], [-0.505, 9.632, 8.728], [-3.539, 6.129, 8.728], [-9.605, -0.876, 8.728], [-2.022, 1.751, 8.728], [-5.055, -1.751, 8.728], [-2.528, -0.876, 7.158], [-4.044, 3.502, 7.158], [-7.078, 0.0, 7.158], [-10.111, -3.502, 7.158], [-5.561, 7.881, 7.158], [-8.594, 4.378, 7.158], [-1.011, 7.005, 7.158]]}}, {"contact_thickness": "8 planes", "contact_strains": [0.0252, 0.0252], "area_A2": 130.14, "weight": 0.5, "values": {"electron_barrier_eV": 0.327, "hole_barrier_eV": 1.049, "work_function_of_slab_underside_eV": 4.227, "vacuum_level_change_on_adding_sheet_eV": -0.196, "rigid_work_of_separation_J_per_m2": 0.301, "spacing_between_outer_planes_A": 3.458}, "largest_force_eV_per_A": 0.026, "structure_from_learned_potential": {"cell_A": [[-0.0, 12.259, 0.0], [-10.616, -6.129, 0.0], [0.0, 0.0, 34.671]], "symbols": ["Mo", "Te", "Te", "Mo", "Te", "Te", "Mo", "Te", "Te", "Mo", "Te", "Te", "Mo", "Te", "Te", "Mo", "Te", "Te", "Mo", "Te", "Te", "Mo", "Te", "Te", "Mo", "Te", "Te", "Mo", "Te", "Te", "Mo", "Te", "Te", "Mo", "Te", "Te", "Bi", "Bi", "Bi", "Bi", "Bi", "Bi", "Bi", "Bi", "Bi", "Bi", "Bi", "Bi", "Bi", "Bi", "Bi", "Bi", "Bi", "Bi", "Bi", "Bi", "Bi", "Bi", "Bi", "Bi", "Bi", "Bi", "Bi", "Bi", "Bi", "Bi", "Bi", "Bi", "Bi", "Bi", "Bi", "Bi", "Bi", "Bi", "Bi", "Bi", "Bi", "Bi", "Bi", "Bi", "Bi", "Bi", "Bi", "Bi", "Bi", "Bi", "Bi", "Bi", "Bi", "Bi", "Bi", "Bi"], "positions_A": [[-12.86, 2.168, 25.834], [-12.85, 4.204, 27.637], [-12.855, 4.219, 24.04], [-9.323, 2.168, 25.828], [-9.319, 4.203, 27.629], [-9.321, 4.212, 24.021], [-11.086, 5.235, 25.842], [-11.072, 7.269, 27.651], [-11.102, 7.295, 24.067], [-12.858, 8.303, 25.891], [-12.856, 10.353, 27.668], [-12.872, 10.336, 24.093], [-7.558, 5.233, 25.838], [-7.549, 7.274, 27.629], [-7.557, 7.273, 24.023], [-9.318, 8.303, 25.841], [-9.316, 10.341, 27.635], [-9.327, 10.349, 24.036], [-11.092, 11.369, 25.852], [-11.089, 13.413, 27.632], [-11.094, 13.399, 24.024], [-4.02, 5.235, 25.873], [-4.016, 7.289, 27.638], [-4.015, 7.26, 24.043], [-5.787, 8.298, 25.829], [-5.786, 10.331, 27.634], [-5.768, 10.344, 24.031], [-7.549, 11.36, 25.835], [-7.566, 13.393, 27.64], [-7.533, 13.404, 24.043], [-4.009, 11.356, 25.858], [-4.014, 13.392, 27.671], [-4.0, 13.411, 24.101], [-5.785, 14.42, 25.876], [-5.796, 16.471, 27.656], [-5.774, 16.452, 24.076], [0.015, -0.021, 20.626], [-1.484, 4.385, 20.6], [-4.588, 0.86, 20.594], [-7.584, -2.632, 20.628], [-3.05, 8.757, 20.636], [-6.085, 5.295, 20.619], [-9.122, 1.755, 20.636], [-6.606, 2.655, 19.09], [-8.107, 7.021, 19.059], [-0.526, 9.621, 19.082], [-3.539, 6.133, 19.082], [-9.577, -0.864, 19.067], [-2.022, 1.734, 19.092], [-5.07, -1.777, 19.063], [-8.594, 4.378, 16.638], [-10.111, -3.502, 16.638], [-2.528, -0.876, 16.638], [-5.561, 7.881, 16.638], [-1.011, 7.005, 16.638], [-4.044, 3.502, 16.638], [-7.078, 0.0, 16.638], [-4.55, 0.876, 15.093], [-6.066, 5.254, 15.093], [-9.1, 1.751, 15.093], [-1.517, 4.378, 15.093], [-7.583, -2.627, 15.093], [0.0, 0.0, 15.093], [-3.033, 8.756, 15.093], [-6.572, 2.627, 12.626], [-8.089, 7.005, 12.626], [-0.505, 9.632, 12.626], [-3.539, 6.129, 12.626], [-9.605, -0.876, 12.626], [-2.022, 1.751, 12.626], [-5.055, -1.751, 12.626], [-2.528, -0.876, 11.084], [-4.044, 3.502, 11.084], [-7.078, 0.0, 11.084], [-10.111, -3.502, 11.084], [-5.561, 7.881, 11.084], [-8.594, 4.378, 11.084], [-1.011, 7.005, 11.084], [-4.55, 0.876, 8.559], [-6.066, 5.254, 8.559], [-9.1, 1.751, 8.559], [-1.517, 4.378, 8.559], [-7.583, -2.627, 8.559], [0.0, 0.0, 8.559], [-3.033, 8.756, 8.559], [-0.505, 9.632, 7.0], [-2.022, 1.751, 7.0], [-5.055, -1.751, 7.0], [-8.089, 7.005, 7.0], [-3.539, 6.129, 7.0], [-6.572, 2.627, 7.0], [-9.605, -0.876, 7.0]]}, "structure_after_dft": {"cell_A": [[-0.0, 12.259, 0.0], [-10.616, -6.129, 0.0], [0.0, 0.0, 34.671]], "symbols": ["Mo", "Te", "Te", "Mo", "Te", "Te", "Mo", "Te", "Te", "Mo", "Te", "Te", "Mo", "Te", "Te", "Mo", "Te", "Te", "Mo", "Te", "Te", "Mo", "Te", "Te", "Mo", "Te", "Te", "Mo", "Te", "Te", "Mo", "Te", "Te", "Mo", "Te", "Te", "Bi", "Bi", "Bi", "Bi", "Bi", "Bi", "Bi", "Bi", "Bi", "Bi", "Bi", "Bi", "Bi", "Bi", "Bi", "Bi", "Bi", "Bi", "Bi", "Bi", "Bi", "Bi", "Bi", "Bi", "Bi", "Bi", "Bi", "Bi", "Bi", "Bi", "Bi", "Bi", "Bi", "Bi", "Bi", "Bi", "Bi", "Bi", "Bi", "Bi", "Bi", "Bi", "Bi", "Bi", "Bi", "Bi", "Bi", "Bi", "Bi", "Bi", "Bi", "Bi", "Bi", "Bi", "Bi", "Bi"], "positions_A": [[-12.863, 2.171, 25.801], [-12.846, 4.204, 27.61], [-12.857, 4.227, 24.017], [-9.322, 2.163, 25.796], [-9.319, 4.201, 27.598], [-9.32, 4.212, 23.999], [-11.082, 5.237, 25.814], [-11.061, 7.266, 27.636], [-11.112, 7.304, 24.052], [-12.854, 8.303, 25.889], [-12.856, 10.363, 27.657], [-12.886, 10.328, 24.086], [-7.554, 5.228, 25.811], [-7.547, 7.276, 27.6], [-7.558, 7.271, 24.002], [-9.316, 8.303, 25.815], [-9.318, 10.343, 27.609], [-9.337, 10.347, 24.014], [-11.096, 11.367, 25.827], [-11.092, 13.419, 27.599], [-11.1, 13.396, 24.002], [-4.026, 5.234, 25.858], [-4.018, 7.3, 27.613], [-4.02, 7.251, 24.02], [-5.785, 8.297, 25.8], [-5.79, 10.331, 27.606], [-5.765, 10.349, 24.011], [-7.551, 11.356, 25.806], [-7.575, 13.39, 27.615], [-7.526, 13.404, 24.023], [-4.006, 11.357, 25.836], [-4.016, 13.387, 27.662], [-3.991, 13.419, 24.094], [-5.782, 14.413, 25.863], [-5.803, 16.472, 27.641], [-5.771, 16.44, 24.062], [0.02, -0.035, 20.58], [-1.458, 4.398, 20.551], [-4.589, 0.856, 20.542], [-7.577, -2.631, 20.587], [-3.027, 8.756, 20.591], [-6.078, 5.311, 20.569], [-9.114, 1.77, 20.595], [-6.599, 2.665, 19.018], [-8.105, 7.028, 18.985], [-0.512, 9.62, 18.997], [-3.524, 6.139, 19.011], [-9.554, -0.849, 18.992], [-2.01, 1.739, 19.034], [-5.057, -1.786, 18.991], [-8.594, 4.378, 16.607], [-10.111, -3.502, 16.607], [-2.528, -0.876, 16.607], [-5.561, 7.881, 16.607], [-1.011, 7.005, 16.607], [-4.044, 3.502, 16.607], [-7.078, 0.0, 16.607], [-4.55, 0.876, 15.045], [-6.066, 5.254, 15.045], [-9.1, 1.751, 15.045], [-1.517, 4.378, 15.045], [-7.583, -2.627, 15.045], [0.0, 0.0, 15.045], [-3.033, 8.756, 15.045], [-6.572, 2.627, 12.662], [-8.089, 7.005, 12.662], [-0.505, 9.632, 12.662], [-3.539, 6.129, 12.662], [-9.605, -0.876, 12.662], [-2.022, 1.751, 12.662], [-5.055, -1.751, 12.662], [-2.528, -0.876, 11.103], [-4.044, 3.502, 11.103], [-7.078, 0.0, 11.103], [-10.111, -3.502, 11.103], [-5.561, 7.881, 11.103], [-8.594, 4.378, 11.103], [-1.011, 7.005, 11.103], [-4.55, 0.876, 8.693], [-6.066, 5.254, 8.693], [-9.1, 1.751, 8.693], [-1.517, 4.378, 8.693], [-7.583, -2.627, 8.693], [0.0, 0.0, 8.693], [-3.033, 8.756, 8.693], [-0.505, 9.632, 7.119], [-2.022, 1.751, 7.119], [-5.055, -1.751, 7.119], [-8.089, 7.005, 7.119], [-3.539, 6.129, 7.119], [-6.572, 2.627, 7.119], [-9.605, -0.876, 7.119]]}}], "run_times": ["starting structure from the learned potential PET-MAD, 2 runs (78 to 92 atoms): 26 to 37 s each on 16 vCPUs (AMD EPYC, Intel Xeon).", "r²SCAN+rVV10 relaxation in our DFT code, 2 runs (78 to 92 atoms): 894 to 988 s each on 16 vCPUs (AMD EPYC).", "r²SCAN+rVV10 single point in our DFT code, 2 runs (78 to 92 atoms): 105 to 189 s each on 60 vCPUs (AMD EPYC).", "r²SCAN+rVV10 single points on the whole and its two parts in our DFT code, 2 runs (78 to 92 atoms): 162 to 241 s each on 16 vCPUs (AMD EPYC)."]}